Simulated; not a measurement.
{"material": "GaN with Mg on 25% of the cation sites and Si on 25% of the cation sites, stress-free", "series": ["GaN with 12 Mg on cation sites and 12 X on cation sites, in a cell of 48 formula units, stress-free: the element X changes", "GaN with n Mg on cation sites and n Si on cation sites, in a cell of 48 formula units, stress-free: the number n changes", "GaN with 12 X on cation sites and 12 Si on cation sites, in a cell of 48 formula units, stress-free: the element X changes"], "method": "Plane-wave PAW DFT in our DFT code, with static nuclei, in a neutral periodic cell of 48 formula units, Ga24Mg12Si12N48. Structures were searched with the learned potential PET-MAD, which also proposed the steps, and relaxed on r²SCAN+rVV10's forces at the k-point (¼, ¼, ¼). Values in r²SCAN, PBEsol and LDA are each relaxed again in that functional, on its own lattice, and HSE06's are single points on the r²SCAN+rVV10 structures. Energies, gaps and charges are taken on four k-points that include Γ, after a search for lower electronic states, which also tries spin in the main method, and in the others if the gap is narrow. A gap is between the last filled and the first empty level there, a defect's included. The smooth cutoff is centred at 570 eV, or 510 eV in HSE06. The cell's size and c/a are free, and it keeps its hexagonal shape. The cations are in one fixed quasi-random arrangement. Coordinations are Hoppe's effective ones, with their weighted bond lengths. The dopants' and vacancies' sites aren't searched again in the reversed state, so it can differ in energy. Uniform reversal is a climbing elastic band on which the columns of atoms along c are held in step. The atoms are otherwise free. A barrier is its top over the starting state. That top wasn't tested for a second unstable direction, so a lower way may lie beside it. The polarisation is half the charge that a reversal moves along c, by Berry phases. Those phases, and the images' and the reversed state's energies, are at (¼, ¼, ¼). The steepest slope is the field along c at which the band's own path would run downhill throughout. Nothing is relaxed in a field, so it only estimates the intrinsic coercive field. Real films switch by nuclei and moving walls, at lower fields. The free path holds no atoms, and its barrier depends on the cell's size. It was searched with PET-MAD, on which its way between the saddles rests. The other methods have only the saddle that is highest in the main one.", "known_errors": ["The checks against measurements give mean differences, for r²SCAN+rVV10 unless another method is named. Our marks were set beforehand. A value's is in brackets, and changes between compositions or stresses have to be within 50% of their size, with 80% going the right way.", "The polarisation, against the remanent one of AlScN, AlBN, AlYN, AlGdN, GaScN and ZnMgO films: 7% off on 15 values (mark 10%); the changes are 37% off; 6 of 6 go the right way. This met our marks.", "The steepest slope of a uniform reversal's energy against its polarisation, in stress-free cells, against alloy films' coercive fields: 4.0 times as large on 9 values (mark 50%). This missed our marks. In clamped AlScN it's 6 times. Films switch by nuclei and moving walls.", "That slope's relative changes, against those of coercive fields: the changes are 39% off; 12 of 14 go the right way. This met our marks.", "Barriers have no measured values. Other dopants weren't checked, nor the effects of vacancies.", "VASP's r²SCAN+rVV10 differs by 1% on 6 barriers (of 228 meV per formula unit on average).", "In undoped crystals, on 24 barriers (of 409 meV per formula unit on average), the differences from the RPA are 3% for r²SCAN+rVV10, 4% for r²SCAN, 8% for PBEsol, 4% for LDA and 2% for HSE06.", "The free path is searched twice, the second time harder, and the lower sound one is kept. ", "Our DFT code warns that the Berry phases' mesh is coarse, but 2×2×4 k-points changed 7 polarisations by 0.2% at most.", "Another quasi-random arrangement of the dopants changed 12 uniform barriers by 4% on average, and 19 meV per formula unit at most."], "starting_state": {"r²SCAN+rVV10": {"a_A": 3.16, "c_A": 5.088, "c_over_a": 1.61, "mean_u": 0.3791, "least_and_most_buckling_of_a_column_A": [0.49, 0.8], "volume_per_cation_site_A3": 22.0, "by_element": {"Ga": {"coordination": 3.9, "bond_A": 1.938, "bader_charge_e": 1.66}, "Mg": {"coordination": 3.9, "bond_A": 2.037, "bader_charge_e": 1.7}, "Si": {"coordination": 3.7, "bond_A": 1.761, "bader_charge_e": 3.14}, "N": {"coordination": 3.5, "bond_A": 1.884, "bader_charge_e": -2.04}}}, "gap_eV": {"r²SCAN+rVV10": 2.34, "HSE06": 3.24}}, "uniform_reversal": {"by the layered hexagonal structure": {"motion": "Each buckled layer flattens, and buckles the other way.", "barrier_meV_per_formula_unit": {"r²SCAN+rVV10": 405.6, "r²SCAN": 414.6, "PBEsol": 370.9, "LDA": 377.4, "HSE06": 410.3}, "polarisation_uC_per_cm2": {"r²SCAN+rVV10": 133.7, "r²SCAN": 133.2, "PBEsol": 133.1, "LDA": 135.7}, "steepest_slope_as_a_field_there_and_back_MV_per_cm": {"r²SCAN+rVV10": [42.3, 42.7], "r²SCAN": [42.5, 43.9], "PBEsol": [39.9, 39.5], "LDA": [41.0, 40.5]}, "reversed_state's_energy_meV_per_formula_unit": {"r²SCAN+rVV10": 19.0, "r²SCAN": 18.8, "PBEsol": 17.5, "LDA": 18.0}, "r²SCAN+rVV10": {"anions'_mean_travel_against_the_cations_A": 1.23, "effective_charge_of_an_anion_over_that_travel_e": -2.99, "images": {"charge_switched_uC_per_cm2": [0.0, 6.4, 16.0, 31.2, 55.5, 90.6, 133.1, 179.8, 215.9, 238.9, 252.7, 261.6, 267.5], "energy_meV_per_formula_unit": [0.0, 20.7, 75.7, 159.4, 265.2, 365.1, 405.9, 362.3, 265.6, 166.9, 89.0, 38.0, 19.0], "largest_force_left_eV_per_A": 0.05}}, "top": {"r²SCAN+rVV10": {"a_A": 3.31, "c_A": 4.445, "c_over_a": 1.343, "mean_u": 0.5003, "least_and_most_buckling_of_a_column_A": [-0.02, 0.02], "volume_per_cation_site_A3": 21.09, "by_element": {"Ga": {"coordination": 3.9, "bond_A": 1.961, "bader_charge_e": 1.7}, "Mg": {"coordination": 4.6, "bond_A": 2.086, "bader_charge_e": 1.71}, "Si": {"coordination": 3.8, "bond_A": 1.794, "bader_charge_e": 3.11}, "N": {"coordination": 3.6, "bond_A": 1.913, "bader_charge_e": -2.06}}}, "gap_eV": {"r²SCAN+rVV10": 1.99, "HSE06": 2.81}}}}, "lowest_free_path_found": {"search": "PET-MAD relaxed 10 paths, towards 1 reversed state. The one that was kept, by its r²SCAN+rVV10 top, began as the route by the layered hexagonal structure, taken by single columns. It has 18 high summits in PET-MAD, of which r²SCAN+rVV10 refined 1.", "barrier_meV_per_formula_unit": {"r²SCAN+rVV10": 109.6, "r²SCAN": 105.3, "PBEsol": 103.5, "LDA": 108.8, "HSE06": 104.1}, "r²SCAN+rVV10": {"barrier_eV_per_cell": 5.26, "barrier_over_the_lowest_uniform_one": 0.27, "columns_at_the_top": {"under a fifth of the way": 11, "on their way": 1, "over four fifths of the way": 12}}, "top": {"r²SCAN+rVV10": {"a_A": 3.168, "c_A": 5.167, "c_over_a": 1.631, "mean_u": 0.5074, "least_and_most_buckling_of_a_column_A": [-0.75, 0.83], "volume_per_cation_site_A3": 22.45, "by_element": {"Ga": {"coordination": 3.8, "bond_A": 1.936, "bader_charge_e": 1.67}, "Mg": {"coordination": 3.9, "bond_A": 2.035, "bader_charge_e": 1.7}, "Si": {"coordination": 3.7, "bond_A": 1.758, "bader_charge_e": 3.12}, "N": {"coordination": 3.4, "bond_A": 1.88, "bader_charge_e": -2.04}}}, "gap_eV": {"r²SCAN+rVV10": 2.04, "HSE06": 2.92}}}, "changes": {"from": "GaN, stress-free", "the barrier to uniform reversal by the layered hexagonal structure, in meV per formula unit": {"r²SCAN+rVV10": -84.6, "r²SCAN": -80.8, "PBEsol": -97.2, "LDA": -109.6, "HSE06": -79.4, "methods_agree_on_the_sign": "yes"}, "the barrier on the lowest free path found, in meV per formula unit": {"r²SCAN+rVV10": -16.6, "r²SCAN": -14.7, "PBEsol": -15.0, "LDA": -17.8, "HSE06": -12.3, "methods_agree_on_the_sign": "yes"}, "the polarisation that reverses by the layered hexagonal structure, in μC/cm²": {"r²SCAN+rVV10": -0.5, "r²SCAN": -0.3, "PBEsol": -0.6, "LDA": -0.9, "methods_agree_on_the_sign": "too close to tell"}}, "r²SCAN+rVV10_structure_at_the_top_by_the_layered_hexagonal_structure": {"cell_A": [[9.93, 0.0, 0.0], [0.0, 11.466, 0.0], [0.0, 0.0, 8.891]], "fractional_positions": {"Ga": "0.0051 0.9952 0.9842; 0.1720 0.2517 0.9833; 0.9987 0.9927 0.4548; 0.1724 0.2513 0.4563; 0.0011 0.1646 0.7194; 0.1593 0.4141 0.7256; 0.0037 0.6688 0.2180; 0.0055 0.5030 0.4569; 0.9893 0.6646 0.7225; 0.3437 0.1645 0.2241; 0.5003 0.4171 0.2164; 0.4988 0.2528 0.4954; 0.4972 0.9168 0.2153; 0.5041 0.9206 0.7237; 0.8378 0.2528 0.9734; 0.6685 0.9992 0.4635; 0.8366 0.2484 0.4633; 0.6759 0.1624 0.7236; 0.8354 0.4163 0.7154; 0.6627 0.4974 0.9585; 0.8234 0.9201 0.1952; 0.6619 0.5028 0.4784; 0.8301 0.7568 0.4628; 0.6769 0.6733 0.7250", "Mg": "0.0021 0.1644 0.2194; 0.1739 0.4212 0.2159; 0.1714 0.9022 0.2209; 0.1616 0.9188 0.7191; 0.3331 0.9966 0.9675; 0.3339 0.9947 0.4719; 0.3328 0.1638 0.7172; 0.5027 0.4182 0.7228; 0.3309 0.5000 0.9496; 0.3370 0.6656 0.7160; 0.6598 0.0052 0.9739; 0.8315 0.7472 0.9765", "Si": "0.0032 0.5004 0.9846; 0.1696 0.7470 0.9414; 0.1643 0.7494 0.5004; 0.5024 0.2537 0.9485; 0.4915 0.7481 0.9561; 0.3360 0.6605 0.2260; 0.3323 0.5006 0.4908; 0.5022 0.7493 0.4813; 0.6612 0.1781 0.2132; 0.8254 0.4234 0.2191; 0.6564 0.6634 0.2154; 0.8350 0.9229 0.7441", "N": "0.9913 0.9863 0.2198; 0.1795 0.2489 0.2197; 0.0010 0.1654 0.4678; 0.1756 0.4306 0.4649; 0.9811 0.9992 0.7182; 0.1582 0.2533 0.7201; 0.0017 0.1650 0.9712; 0.1496 0.4237 0.9732; 0.9798 0.5000 0.2069; 0.1834 0.7245 0.2286; 0.0072 0.6721 0.4658; 0.1593 0.8942 0.4725; 0.9923 0.5015 0.7357; 0.1567 0.7381 0.7147; 0.0223 0.6574 0.9751; 0.1579 0.8912 0.9681; 0.3379 0.9998 0.2171; 0.5118 0.2530 0.2138; 0.3390 0.1729 0.4710; 0.4903 0.4258 0.4693; 0.3416 0.9909 0.7227; 0.5178 0.2464 0.7331; 0.3513 0.1826 0.9709; 0.5047 0.4068 0.9699; 0.3473 0.5143 0.2380; 0.4943 0.7316 0.2342; 0.3358 0.6698 0.4752; 0.5125 0.8963 0.4577; 0.3251 0.4956 0.7002; 0.5131 0.7503 0.7072; 0.3331 0.6819 0.9682; 0.5069 0.8906 0.9800; 0.6652 0.0188 0.2182; 0.8122 0.2679 0.2152; 0.6657 0.1703 0.4499; 0.8338 0.4223 0.4442; 0.6784 0.9965 0.7188; 0.8335 0.2542 0.7214; 0.6584 0.1833 0.9881; 0.8409 0.4297 0.9908; 0.6738 0.5085 0.2199; 0.8125 0.7432 0.2165; 0.6549 0.6703 0.4502; 0.8303 0.9165 0.4838; 0.6792 0.5100 0.7179; 0.8339 0.7631 0.7222; 0.6360 0.6642 0.9899; 0.8355 0.9200 0.9549"}}, "run_times": ["one route's r²SCAN+rVV10 relaxations and elastic bands in our DFT code, with starts and steps from PET-MAD (96 atoms): 823 s on 8 vCPUs (AMD EPYC).", "a search for paths with PET-MAD, and its r²SCAN+rVV10 saddles in our DFT code, 2 runs (96 atoms): 3,044 to 6,190 s each on 16 vCPUs (AMD EPYC).", "r²SCAN+rVV10 single points in our DFT code, with a search for lower electronic states and Bader charges (96 atoms): 224 s on 16 vCPUs (AMD EPYC).", "the phases, bands and saddle relaxed again in r²SCAN, in our DFT code, with steps from PET-MAD (96 atoms): 493 s on 8 vCPUs (AMD EPYC).", "r²SCAN single points in our DFT code, with a search for lower electronic states (96 atoms): 69 s on 16 vCPUs (Intel Xeon).", "the phases, bands and saddle relaxed again in PBEsol, in our DFT code, with steps from PET-MAD (96 atoms): 683 s on 8 vCPUs (AMD EPYC).", "PBEsol single points in our DFT code, with a search for lower electronic states (96 atoms): 46 s on 16 vCPUs (AMD EPYC).", "the phases, bands and saddle relaxed again in LDA, in our DFT code, with steps from PET-MAD (96 atoms): 630 s on 8 vCPUs (AMD EPYC).", "LDA single points in our DFT code, with a search for lower electronic states (96 atoms): 33 s on 16 vCPUs (AMD EPYC).", "HSE06 single points in our DFT code, with a search for lower electronic states (96 atoms): 40 s on one H200.", "r²SCAN+rVV10 single points in our DFT code, with a search for lower electronic states and Berry phases (96 atoms): 111 s on 16 vCPUs (AMD EPYC).", "r²SCAN single points in our DFT code, with a search for lower electronic states and Berry phases (96 atoms): 80 s on 16 vCPUs (AMD EPYC).", "PBEsol single points in our DFT code, with a search for lower electronic states and Berry phases (96 atoms): 57 s on 16 vCPUs (AMD EPYC).", "LDA single points in our DFT code, with a search for lower electronic states and Berry phases (96 atoms): 54 s on 16 vCPUs (AMD EPYC)."]}